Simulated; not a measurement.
{"material": "amorphous Ti₃₉Al₃₇Hf₂₄ oxide", "nominal_atomic_percent": {"Al": 13.14, "Hf": 8.53, "O": 64.48, "Ti": 13.85}, "how_its_cells_were_made": "The learned potential PET-MAD-S 1.6 cooled 6 melts of about 101 atoms (starting temperature 3800 to 4400 K) at 84 to 98 K/ps, with its pressure corrected to DFT's, to 45% of their starting temperature, and then to 300 K in a few ps. VASP, in r²SCAN+rVV10 without spin, then relaxed each glass's atoms and volume at 0 K. Springs kept the hot anions from pairing. So fast a quench leaves more disorder than a real glass has, and the composition may really crystallise or unmix.", "cell": "Number 6 of 6. One cell's values scatter about the glass's.", "atoms_in_the_cell": {"Al": 14, "Hf": 9, "O": 67, "Ti": 14}, "structure": {"method": "A learned potential's quench, last relaxed in r²SCAN+rVV10 by our DFT code.", "cubic_cell_side_angstrom": 10.534, "positions_angstrom": {"Al": [[8.35, 8.55, 8.33], [1.54, 2.61, 6.37], [7.37, 0.96, 4.23], [4.93, 1.15, 2.25], [10.17, 8.71, 3.16], [5.15, 9.26, 4.13], [2.57, 2.22, 9.93], [9.1, 3.57, 6.41], [4.15, 8.37, 1.42], [8.18, 3.95, 3.24], [7.96, 8.51, 5.49], [9.36, 5.84, 4.67], [1.72, 6.58, 1.86], [1.78, 10.46, 1.49]], "Hf": [[2.99, 6.28, 6.82], [2.42, 3.2, 3.02], [10.43, 4.26, 1.22], [10.38, 0.05, 9.41], [5.39, 3.83, 4.11], [5.06, 5.56, 1.41], [7.55, 6.99, 2.85], [2.74, 8.98, 9.41], [7.71, 4.85, 9.4]], "O": [[0.38, 6.42, 0.68], [3.87, 2.08, 0.82], [6.58, 4.97, 2.79], [3.13, 6.5, 4.77], [0.91, 8.72, 8.83], [10.51, 9.88, 4.54], [6.94, 8.44, 9.43], [3.37, 6.66, 1.18], [1.67, 2.5, 8.37], [8.99, 8.08, 1.9], [6.29, 6.0, 8.58], [9.41, 1.42, 10.51], [4.84, 10.12, 1.38], [7.54, 10.24, 1.12], [9.16, 5.51, 2.88], [10.25, 6.2, 6.11], [7.15, 2.84, 9.08], [9.23, 6.93, 8.74], [0.18, 3.68, 7.02], [9.3, 9.05, 10.0], [8.59, 3.34, 1.62], [4.99, 6.7, 6.6], [8.32, 10.45, 8.22], [7.48, 5.9, 4.94], [1.45, 4.94, 2.41], [0.17, 10.11, 2.08], [3.52, 7.42, 8.4], [4.04, 4.62, 2.79], [0.42, 2.66, 2.47], [7.93, 10.31, 5.41], [5.85, 4.36, 0.03], [8.03, 4.66, 7.32], [9.07, 7.69, 4.3], [1.31, 5.93, 8.22], [5.82, 7.39, 1.76], [0.3, 0.48, 7.55], [4.33, 2.29, 3.51], [0.33, 1.6, 5.3], [1.74, 7.91, 6.31], [6.0, 0.73, 9.53], [3.24, 10.52, 8.31], [1.55, 3.64, 10.53], [5.66, 1.45, 6.91], [2.47, 8.97, 0.92], [4.71, 8.48, 10.14], [7.31, 7.69, 6.96], [2.15, 0.95, 2.88], [3.03, 4.31, 7.13], [6.6, 8.27, 4.25], [3.24, 1.79, 6.38], [8.03, 6.11, 0.49], [9.49, 8.77, 6.8], [3.85, 8.54, 3.19], [9.75, 4.3, 9.7], [4.16, 2.74, 9.01], [8.81, 1.07, 3.15], [3.85, 9.51, 5.39], [1.19, 7.72, 3.17], [7.05, 2.72, 4.06], [1.65, 0.65, 10.39], [2.06, 3.45, 4.83], [8.5, 1.93, 6.66], [9.21, 4.01, 4.74], [6.34, 1.97, 1.41], [5.84, 0.28, 3.66], [5.47, 4.14, 6.09], [5.46, 9.38, 7.45]], "Ti": [[0.26, 1.03, 3.49], [8.27, 1.39, 1.34], [9.76, 0.2, 6.19], [4.3, 3.03, 7.17], [2.5, 8.1, 4.55], [9.38, 7.32, 0.17], [5.54, 2.5, 10.31], [6.2, 9.78, 0.02], [0.83, 4.17, 8.74], [7.22, 1.34, 7.94], [5.46, 7.77, 8.33], [6.66, 5.85, 6.6], [0.18, 7.3, 7.42], [4.25, 0.06, 6.85]]}}, "density": {"method": "The volume that VASP's r²SCAN+rVV10 gave after the learned potential's quench.", "known_error": "It was 4% from the measured density (root mean square) in 45 oxide glasses and dense films.", "g_per_cm3": 5.29}, "thermal_conductivity": {"method": "Calculated by the harmonic theory of Allen and Feldman, in r²SCAN+rVV10 without spin, by our plane-wave PAW DFT code. That relaxed the cell's atoms again at its volume, to 0.003 eV/Å, and found its force constants by perturbation theory, at 500 eV and Γ. They were interpolated to 4×4×4 wavevectors, with the long-ranged forces of the Born charges. A mode's diffusivity sums its couplings to the others by the heat flux, and we gave that sum's delta function a Gaussian's standard deviation of 1.3 meV, which is four spacings of the lower half of the modes. The modes have Bose–Einstein statistics, and the structure is frozen at every temperature. Anharmonicity, the long free paths of sound waves, any electrons' heat and a film's interfaces are left out.", "known_error": "It usually reads low, and it failed its check on films. For about 55 bulk oxide glasses at room temperature, it gave a median 0.8 of the measured value, and 0.65 to 1.1 for eight in ten. About a quarter of those were measured as diffusivities, which we multiplied by our own heat capacities. For 19 oxide and nitride films the median was 0.8 too, but that range was 0.5 to 1.6, and it predicted the changes between one laboratory's films no better than assuming none. In–Zn and In–Ga–Zn oxides read 0.45 to 0.75, and no oxide of Hf or Zr could be checked. Other temperatures are nearly unchecked, and the cold values can be much lower still, as Si₃N₄'s was at 100 K.", "at_300_k_w_per_m_k": 1.02, "along_x_y_and_z_at_300_k_w_per_m_k": [0.994, 1.05, 1.0], "by_temperature_w_per_m_k": {"100 K": 0.403, "150 K": 0.621, "200 K": 0.793, "250 K": 0.921, "300 K": 1.02, "400 K": 1.14, "500 K": 1.21, "600 K": 1.25}}, "dielectric_response": {"method": "Perturbation theory in r²SCAN+rVV10 by our DFT code, on a shifted 2×2×2 mesh, with the ions' part from the harmonic modes at Γ. One soft mode can dominate that part in a cell.", "known_error": "These weren't themselves checked against measurements. In 356 oxide cells both constants were a median 2% above those of a method in VASP, whose static constant erred by about 25% against measured oxides. That one was 1.6 to 1.8 times too high for five of nine films with much La or Zr, and only 0.4 to 0.6 of the four highest measured constants, those of Nb₂O₅, SrTa₂O₆, LaLuO₃ and a bismuth borate.", "electronic_dielectric_constant": 4.28, "static_dielectric_constant": 17.1, "mean_born_charges_e": {"Al": 3.12, "Hf": 4.88, "O": -2.29, "Ti": 4.73}}, "run_times": ["r²SCAN+rVV10 relaxation, perturbation theory with a field and Allen–Feldman sums in our DFT code (104 atoms): 632 s on 16 vCPUs (AMD EPYC)."]}